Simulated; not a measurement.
{"reaction": "Zr(NMe2)3(acac) → Zr(NMe2)3 + acac", "what": "Loss of acac from (acetylacetonato)tris(dimethylamido)zirconium as a radical, in the gas", "ligands": {"NMe2": "dimethylamido", "acac": "acetylacetonato"}, "about": "Each species is calculated as one uncharged molecule in vacuum, in its lowest form found, whatever its form in a real solid, liquid or vapour. Molecules are chosen to fill series, and some have never been made.", "series": ["Loss of acac from M(NMe2)3(acac) as a radical, in the gas", "Loss of X from Zr(NMe2)3X as a radical, in the gas"], "method": {"program": "The DFT code, in Gaussian basis sets, with all electrons and scalar relativity (X2C).", "structures": "Shapes, conformers and spins were searched with the learned potential OrbMol-v2. The lowest few of each spin were then relaxed in PBE0-D3(BJ), which also gave the harmonic vibrations. That used x2c-TZVPPall on C and H, and the energies' basis on other atoms.", "energies": "Single points on those structures, each with a search for lower electronic states, in x2c-TZVPPall (quadruple zeta from K on) with added diffuse functions, and with no counterpoise correction. Open shells are unrestricted, and so is a singlet where that lowers it. Each species has the spin that is lowest in ωB97M-V, which is the main method. ωB97M(2) is a double hybrid. Its second-order term can fail badly for a partly filled d shell, above all in the first row.", "CCSD(T)": "On restricted Hartree–Fock orbitals, in x2c-TZVPPall, plus MP2's change on going to x2c-QZVPPall with added diffuse functions. Hf to Hg instead have cc-pwCVTZ-PP and cc-pwCVQZ-PP, with core potentials. The valence is correlated, with any shells just under it, and the rest is frozen. It isn't extrapolated to a complete basis.", "thermal_terms": "An ideal gas at 1 bar, of rigid rotors with PBE0-D3(BJ)'s unscaled harmonic vibrations. The entropy of modes under about 100 cm⁻¹ is damped by Grimme's formula. Only one conformer counts, so entropies and free energies of floppy molecules are rough. All the methods share these terms, and the spin–orbit shift.", "charges_and_bond_orders": "Intrinsic charges and spin populations come from the DFT code's own form of intrinsic atomic orbitals, and bond orders are Wiberg–Mayer indices in similar orbitals.", "spin_orbit_coupling": "Its shift is that of self-consistent two-component PBE0, in a triple-zeta basis with spin–orbit core potentials on heavy atoms. A light degenerate radical has its first-order lowering instead, and a free F, Cl or Br atom has its hydride's shift plus that lowering (an atom's from the DFT code's built-in PBE atom)."}, "check_against_measurements": "This reaction counts as unchecked, as the check had too few cases like it. On 30 measured transition metals' bond enthalpies (nearly all to F, Cl or methyl, and none of them to Zr or Hf), ωB97M-V is off by a mean of 18 kJ/mol (4.8%), and passes the marks that were set beforehand.", "check_of_the_search": "Of 139 random reactions that were searched again, with 2.5 times the effort and other random starts, 0 of 263 species and 2 of 32 saddles came out over 4 kJ/mol lower. The largest fall in a barrier was 41 kJ/mol (13%). The reaction enthalpies moved by a mean of 0.1 kJ/mol (0.04%). That leaves out 1 whose repeat hadn't ended.", "products_less_reactants": {"enthalpy_at_298_K_kJ_per_mol": {"ωB97M-V": 511.8, "PBE0-D3(BJ)": 489.3, "r²SCAN-D4": 489.6, "ωB97M(2)": 511.8, "CCSD(T)": 508.2}, "agreement": "The 5 values agree on its sign. They span 22 kJ/mol, or 4% of ωB97M-V's.", "its_parts_kJ_per_mol": {"ωB97M-V electronic energy": 522.0, "spin–orbit shift": -0.1, "PBE0-D3(BJ) zero-point energy": -11.9, "heating to 298 K": 1.9}, "PBE0-D3(BJ)_entropy_at_298_K_J_per_mol_K": 219, "ωB97M-V_Gibbs_energy_at_1_bar_kJ_per_mol": {"298 K": 446, "500 K": 402, "700 K": 358}, "D3(BJ)_dispersion's_part_of_PBE0's_value_kJ_per_mol": 26.0}, "the_broken_bond_in_PBE0-D3(BJ)": {"ligand": "acac", "binds": "by 2 of its 2 possible donor atoms", "distances_Å": {"Zr–O": [2.173, 2.186]}, "sum_of_those_bonds'_orders": 0.88, "ligand's_intrinsic_charge_e": -0.44, "ligand's_Bader_charge_e": -0.73, "electronic_energy_to_part_the_unrelaxed_fragments_kJ_per_mol": 604, "their_relaxation_afterwards_kJ_per_mol": {"the rest": -48, "the ligand": -57}}, "ceilings_on_the_rate": {"method": "A rough ceiling, as no path was searched: the equilibrium constant, times the rate at which the two products would rejoin if every collision of hard spheres 5 Å across did so, and at most kT/h. A barrier to rejoining, a change of spin or the need to line up makes the real rate lower, perhaps by powers of ten. It's the forward rate alone, in the high-pressure limit, so a small molecule at a reactor's pressure can be far slower, and a surface far faster. The rates aren't checked against measurements, and an error of 10 kJ/mol changes one 8-fold at 300 °C. The methods share their entropies, whose error can be tenfold too, and isn't in the spread.", "200 °C": {"log10_of_the_rate_per_s": {"ωB97M-V": -35.3, "PBE0-D3(BJ)": -32.8, "r²SCAN-D4": -32.9, "ωB97M(2)": -35.3, "CCSD(T)": -34.9}, "spread_across_methods_in_powers_of_ten": 2.5, "in_ωB97M-V": {"set_by": "the products' parting", "ΔH_kJ_per_mol": 510, "log10_of_the_prefactor_of_exp(−ΔH/RT)_per_s": 21.0}}, "300 °C": {"log10_of_the_rate_per_s": {"ωB97M-V": -25.5, "PBE0-D3(BJ)": -23.5, "r²SCAN-D4": -23.5, "ωB97M(2)": -25.5, "CCSD(T)": -25.2}, "spread_across_methods_in_powers_of_ten": 2.0, "in_ωB97M-V": {"set_by": "the products' parting", "ΔH_kJ_per_mol": 509, "log10_of_the_prefactor_of_exp(−ΔH/RT)_per_s": 20.9}}, "400 °C": {"log10_of_the_rate_per_s": {"ωB97M-V": -18.6, "PBE0-D3(BJ)": -16.9, "r²SCAN-D4": -16.9, "ωB97M(2)": -18.6, "CCSD(T)": -18.3}, "spread_across_methods_in_powers_of_ten": 1.7, "in_ωB97M-V": {"set_by": "the products' parting", "ΔH_kJ_per_mol": 508, "log10_of_the_prefactor_of_exp(−ΔH/RT)_per_s": 20.8}}}, "species": [{"species": "Zr(NMe2)3(acac)", "name": "(acetylacetonato)tris(dimethylamido)zirconium", "formula": "C11H25N3O2Zr", "spin": "singlet", "starts_relaxed": {"by the learned potential": 32, "by DFT, until clearly higher": 2}, "in_PBE0-D3(BJ)": {"bonds_to_the_centre": [{"ligand": "NMe2", "count": 3, "distances_Å": {"Zr–N": 2.058}, "bond_order": 0.92, "relaxed_force_constant_N_per_m": 268, "ligand's_intrinsic_charge_e": -0.36}, {"ligand": "acac", "count": 1, "binds": "by 2 of its 2 possible donor atoms", "distances_Å": {"Zr–O": [2.173, 2.186]}, "sum_of_those_bonds'_orders": 0.88, "ligand's_intrinsic_charge_e": -0.44}], "angles_degrees": {"N–Zr–N": [102, 113], "N–Zr–O": [81, 91, 123, 157], "O–Zr–O": [76]}, "centre's_charge_e": {"intrinsic": 1.48, "Bader": 2.5}, "dipole_moment_D": 2.94, "highest_filled_level_eV": -5.38, "orbital_gap_eV": 3.85, "zero_point_energy_kJ_per_mol": 937.0, "entropy_at_298_K_J_per_mol_K": 680, "strongest_harmonic_infrared_bands_[cm⁻¹,km/mol]": [[988, 229], [1583, 441], [1660, 757], [2959, 700], [2988, 315]], "atoms_Å": "Zr 0.000 0.000 0.000; C -3.085 0.103 0.464; N -1.796 -0.315 0.955; C -1.914 -0.987 2.224; H -3.765 -0.753 0.335; H -3.579 0.802 1.157; H -2.990 0.600 -0.502; H -0.941 -1.328 2.583; H -2.564 -1.873 2.155; H -2.344 -0.331 2.995; C 1.748 0.444 2.516; N 1.386 0.926 1.208; C 2.109 2.128 0.876; H 2.826 0.229 2.584; H 1.515 1.178 3.301; H 1.219 -0.480 2.757; H 3.197 1.961 0.887; H 1.904 2.940 1.592; H 1.839 2.483 -0.119; C -0.449 1.707 -2.749; N -0.475 1.486 -1.333; C -0.979 2.634 -0.615; H -1.452 1.928 -3.145; H 0.190 2.563 -3.014; H -0.066 0.824 -3.258; H -0.359 3.527 -0.780; H -2.008 2.886 -0.910; H -0.993 2.451 0.468; C 1.222 -2.389 -3.636; C 1.016 -2.158 -2.171; O 0.549 -1.024 -1.852; C 1.334 -3.163 -1.258; C 1.163 -3.004 0.118; C 1.521 -4.115 1.055; O 0.709 -1.950 0.647; H 1.623 -3.377 -3.851; H 0.269 -2.262 -4.154; H 1.901 -1.628 -4.024; H 1.727 -4.097 -1.629; H 2.270 -3.755 1.764; H 1.904 -4.991 0.536; H 0.638 -4.391 1.635"}}, {"species": "Zr(NMe2)3", "name": "tris(dimethylamido)zirconium", "formula": "C6H18N3Zr", "spin": "doublet", "⟨S²⟩_in_ωB97M-V": 0.752, "starts_relaxed": {"by the learned potential": 32, "by DFT, until clearly higher": 1}, "in_PBE0-D3(BJ)": {"bonds_to_the_centre": [{"ligand": "NMe2", "count": 3, "distances_Å": {"Zr–N": 2.038}, "bond_order": 1.01, "relaxed_force_constant_N_per_m": 280, "ligand's_intrinsic_charge_e": -0.32}], "angles_degrees": {"N–Zr–N": [120]}, "centre's_charge_e": {"intrinsic": 0.97, "Bader": 1.82}, "centre's_intrinsic_spin_population": 1.06, "dipole_moment_D": 0.15, "highest_filled_level_eV": -3.89, "orbital_gap_eV": 3.01, "zero_point_energy_kJ_per_mol": 639.4, "entropy_at_298_K_J_per_mol_K": 526, "strongest_harmonic_infrared_bands_[cm⁻¹,km/mol]": [[549, 135], [982, 383], [1288, 153], [2968, 727], [3006, 228]], "atoms_Å": "Zr 0.000 0.000 0.000; C 1.768 2.464 -0.883; N 0.737 1.900 -0.054; C 0.171 2.877 0.843; H 2.158 1.722 -1.584; H 1.389 3.305 -1.481; H 2.613 2.841 -0.289; H 0.935 3.313 1.503; H -0.584 2.424 1.495; H -0.311 3.705 0.303; C -2.217 -1.719 1.071; N -1.838 -0.353 0.808; C -2.877 0.574 1.168; H -1.401 -2.409 0.830; H -3.095 -2.025 0.484; H -2.457 -1.877 2.132; H -3.108 0.536 2.243; H -2.591 1.600 0.924; H -3.810 0.362 0.627; C 2.380 -1.300 -1.291; N 0.989 -1.499 -0.965; C 0.509 -2.780 -1.409; H 2.557 -1.315 -2.376; H 3.017 -2.074 -0.840; H 2.740 -0.338 -0.911; H -0.555 -2.899 -1.192; H 0.632 -2.901 -2.495; H 1.046 -3.610 -0.926"}}, {"species": "acac", "name": "the neutral radical of the acetylacetonato ligand", "formula": "C5H7O2", "smiles": "CC(=O)C=C(C)[O]", "spin": "doublet", "⟨S²⟩_in_ωB97M-V": 0.77}], "run_times": ["search over shapes, conformers and spins, with the learned potential OrbMol-v2, 3 runs (14 to 42 atoms): 49 to 509 s each on 4 vCPUs (AMD EPYC).", "PBE0-D3(BJ) relaxations and vibrations, in the DFT code, 2 runs (28 to 42 atoms): 262 to 916 s each on 16 vCPUs (AMD EPYC).", "single points in four functionals, with PBE0's charges and bond orders, in the DFT code, 2 runs (28 to 42 atoms): 202 to 398 s each on 16 vCPUs (AMD EPYC).", "PBE0-D3(BJ) relaxations and vibrations, in the DFT code (14 atoms): 62 s on 4 vCPUs (AMD EPYC).", "single points in four functionals, with PBE0's charges and bond orders, in the DFT code (14 atoms): 60 s on 4 vCPUs (AMD EPYC).", "PBE0 single points without and with spin–orbit coupling, in the DFT code (42 atoms): 56 s on 16 vCPUs (AMD EPYC).", "CCSD(T) in a triple-zeta basis, and MP2 in a quadruple-zeta one, in the DFT code, 2 runs (28 to 42 atoms): 113 to 206 s each on one H200.", "PBE0 single points without and with spin–orbit coupling, in the DFT code (28 atoms): 133 s on 8 vCPUs (AMD EPYC).", "PBE0 single points without and with spin–orbit coupling, in the DFT code (14 atoms): 97 s on 4 vCPUs (AMD EPYC).", "CCSD(T) in a triple-zeta basis, and MP2 in a quadruple-zeta one, in the DFT code (14 atoms): 330 s on 16 vCPUs (AMD EPYC).", "PBE0-D3(BJ) single points of the two unrelaxed fragments, in the DFT code (28 atoms): 37 s on 16 vCPUs (AMD EPYC)."]}